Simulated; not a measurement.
{"formula": "CoIrCuGe", "space_group": "F-43m", "property": "altermagnetism and spin splitting", "method": {"name": "r²SCAN", "program": "dft", "known_error": "Its classing of a given order agreed with a second analysis for all 137 antiferromagnets in our tests, so it is as sure as the calculated order and structure."}, "notes": ["In the calculated order, spins are opposed in half of the Co–Co pairs at 4.15 Å and in all at 5.87 Å. The real crystal's pattern can be another.", "The values leave out spin–orbit coupling.", "The remaining notes are on the crystal's structure and ground state.", "r²SCAN puts the magnetic metals Cr, Fe and Co too low in energy beside many of their compounds, so one that has been made can seem unstable, most of all where that element is among its competing phases.", "r²SCAN can give a metal moments that are too large, or that the real one lacks, and can choose the wrong order."], "values": {"is_altermagnet": false, "largest_spin_moment_within_a_sphere_μB": 1.46}, "structure": {"cell": {"a": 5.871}, "sites": [["Co", "4a", 0, 0, 0], ["Ir", "4b", 0.5, 0.5, 0.5], ["Cu", "4c", 0.25, 0.25, 0.25], ["Ge", "4d", 0.75, 0.75, 0.75]], "relaxed_in": "r²SCAN", "starting_structure": "a calculated one from the Open Quantum Materials Database"}, "ground_state": {"method": "r²SCAN", "program": "dft", "energy_above_hull_meV_per_atom": 117, "magnetic_order": "antiferromagnetic"}, "notes_on_the_results": {"notes": ["It isn't an altermagnet, since a translation takes one spin's atoms to the other's, which makes the two spins' bands the same at every k-point. None of the orders that were searched is one."]}}